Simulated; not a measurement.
{"material": "TiSi₂ on AlN(0001)", "family": "contacts to nitride semiconductors", "design": {"semiconductor": "AlN", "face": "(0001)", "contact": "TiSi2"}, "name": "TiSi₂ on AlN(0001)", "semiconductor": "AlN", "semiconductor_face": "(0001)", "contact": "TiSi2", "contact_structure": "C54", "contact_space_group": "Fddd", "spin": "none, so any magnetic order is left out", "terminating_element": null, "segregated_element": null, "method": "Periodic cells of alternating semiconductor and contact, each with two interfaces and its own orientation of the contact, which takes the strain. The learned potential PET-MAD chose each cell's endings and arrangement. Our DFT code then relaxed all but the semiconductor's middle in r²SCAN (PAW, 480 eV). A barrier joins r²SCAN's Fermi level to the bulk's HSE06 band edges through the electrostatic potential in that middle, with spin–orbit coupling in the valence edge. It is the named face's, and the interface energy is the mean of that face's and the opposite one's. The interface energy is against the bulk semiconductor and the strained contact, whose strain energy is the learned potential's, at the chemical potentials given, and against the pure element for any added atoms. A relaxation has settled once its forces are under 0.12 eV/Å and the next step promises under 0.03 eV, or once they are under 0.35 eV/Å and two steps have gained under 0.03 eV.", "check_against_measurements": {"summary": "This method failed its comparison with measurements on such contacts. Against published electron barriers of 13 contacts on GaN and AlN, it was 1.16 eV off (root mean square), though studies of n-type and p-type layers differ by more than that among themselves. Within one study, the difference between two contacts was 1.00 eV off, which is worse than the 0.42 eV of predicting none. AlGaN₂, BN, most compounds and interface energies are unchecked. That comparison came before the search was made to favour stoichiometric faces, and a rerun of most of its cases was still worse than predicting none. The calculated gaps of GaN and AlN are 3.15 and 5.61 eV, against a measured 3.43 (Liu et al., MRS Proceedings) and 6.02 (Physical Review B 82, 075208, 2010). So these values are this method's, and aren't known to be a real contact's.", "properties": {}}, "notes": ["on this polar face the barrier is rough, as the potential's slope in the semiconductor's middle is followed in a straight line to the face", "every interface is clean and at 0 K; the search lets the outer 3 to 4 Å of each crystal mix, which for a reactive metal can take up most or all of the contact, as that may be only 11 Å thick", "the search is short and can miss the lowest arrangement, and the barriers have no image lowering or band bending", "the k-mesh is shifted to leave out the zone's centre, so states at a band's very edge aren't sampled; a negative barrier means that the Fermi level lies in the band, and its size is rough", "VASP supplied the band edges' small steps from the k-mesh to the true extrema, and the spin–orbit shift", "the search could add or remove outer atoms, so the element that meets the contact needn't be the one that usually ends this face"], "caution": "Some of these results are doubtful; see the notes after them.", "electron_barrier_eV": 2.43, "hole_barrier_eV": 3.18, "hse06_band_gap_eV": 5.61, "interface_energy_J_per_m2": 1.88, "values_are": "means over the cells", "cells_without_a_result": 0, "barrier_standard_error_eV": 0.16, "barrier_standard_error_is": "from the 0.27 eV by which such a contact's cells usually scatter", "chemical_potentials_against_the_elements_eV": {"Al": -1.63, "N": -1.63, "Ti": -0.79, "Si": -0.4}, "cells": [{"contact_face": "(001)", "contact_strains_percent": [-0.2, -0.7], "area_angstrom2": 58.5, "formula": "Al63N70Si38Ti21", "electron_barrier_eV": 2.38, "hole_barrier_eV": 3.23, "interface_energy_J_per_m2": 1.78, "rough_electron_barrier_at_the_opposite_face_eV": 2.25, "k_mesh": [4, 4, 1], "largest_force_eV_per_angstrom": 0.1, "relaxation_settled": true, "thickest_mixed_layer_angstrom": 0.0, "contact_atoms": 59, "contact_atoms_over_3.6_angstrom_from_the_semiconductors": 36, "structure_from_the_learned_potential": {"lattice_angstrom": [[-1.553, 8.069, 0.0], [-6.212, -5.38, 0.0], [-2.41, -3.211, 38.092]], "species": ["Si", "Si", "Si", "Si", "Si", "Ti", "Ti", "Si", "Ti", "Si", "Ti", "Ti", "Ti", "Si", "Si", "Si", "N", "N", "N", "N", "N", "N", "N", "Al", "Al", "Al", "Al", "Al", "Al", "Al", "N", "N", "N", "N", "N", "N", "N", "Al", "Al", "Al", "Al", "Al", "Al", "Al", "N", "N", "N", "N", "N", "N", "N", "Al", "Al", "Al", "Al", "Al", "Al", "Al", "N", "N", "N", "N", "N", "N", "N", "Al", "Al", "Al", "Al", "Al", "Al", "Al", "N", "N", "N", "N", "N", "N", "N", "Al", "Al", "Al", "Al", "Al", "Al", "Al", "N", "N", "N", "N", "N", "N", "N", "Al", "Al", "Al", "Al", "Al", "Al", "Al", "N", "N", "N", "N", "N", "N", "N", "Al", "Al", "Al", "Al", "Al", "Al", "Al", "N", "N", "N", "N", "N", "N", "N", "Al", "Al", "Al", "Al", "Al", "Al", "Al", "N", "N", "N", "N", "N", "N", "N", "Al", "Al", "Al", "Al", "Al", "Al", "Al", "N", "N", "N", "N", "N", "N", "N", "Si", "Si", "Si", "Ti", "Ti", "Ti", "Si", "Si", "Si", "Ti", "Si", "Si", "Ti", "Si", "Si", "Ti", "Ti", "Ti", "Ti", "Si", "Si", "Si", "Si", "Si", "Si", "Ti", "Ti", "Ti", "Si", "Si", "Si", "Si", "Si", "Si", "Ti", "Ti", "Ti", "Si", "Si", "Si", "Si", "Si", "Si"], "cartesian_positions_angstrom": [[-2.56, 3.182, -14.423], [-6.693, -0.583, -14.412], [-4.18, -1.4, -14.414], [-5.209, 3.926, -14.366], [-7.23, 2.093, -14.273], [-3.142, 5.842, -14.267], [-6.198, -3.234, -14.236], [-2.043, 0.456, -14.206], [-4.625, 1.306, -14.165], [-3.346, -0.245, -12.284], [-4.131, -2.751, -12.261], [-6.714, 0.55, -12.25], [-2.021, 2.224, -12.215], [-5.693, -4.896, -12.136], [-3.094, 4.75, -12.015], [-4.755, 2.851, -11.996], [-3.099, 0.026, -10.399], [-6.194, -5.346, -10.383], [-6.25, 0.025, -10.31], [-4.628, -2.671, -10.257], [-3.098, 5.328, -10.25], [-1.565, 2.642, -10.249], [-4.671, 2.662, -10.165], [-1.549, -0.896, -9.769], [-4.684, -0.87, -9.722], [-6.194, -3.55, -9.672], [-1.529, 4.433, -9.658], [-6.23, 1.781, -9.618], [-3.11, 1.775, -9.602], [-4.67, 4.48, -9.592], [-1.549, -0.892, -7.865], [-4.657, -0.882, -7.826], [-6.207, -3.591, -7.794], [-1.545, 4.473, -7.781], [-6.228, 1.795, -7.765], [-3.112, 1.778, -7.754], [-4.655, 4.482, -7.743], [-3.093, 5.387, -7.176], [-3.103, -0.018, -7.172], [-4.662, -2.678, -7.172], [-0.015, 0.003, -7.168], [-6.21, -0.005, -7.164], [-1.55, 2.683, -7.16], [-4.666, 2.686, -7.141], [-4.662, -2.686, -5.287], [-6.209, -0.002, -5.283], [-3.103, -0.01, -5.29], [-4.661, 2.687, -5.269], [-0.008, -0.001, -5.287], [-1.553, 2.688, -5.28], [-3.101, 5.386, -5.29], [-6.212, -3.586, -4.669], [-1.552, 4.483, -4.671], [-4.659, -0.898, -4.668], [-6.216, 1.792, -4.668], [-1.553, -0.898, -4.664], [-3.105, 1.788, -4.67], [-4.658, 4.487, -4.674], [-6.212, -3.586, -2.781], [-1.553, 4.483, -2.781], [-4.659, -0.897, -2.781], [-6.212, 1.793, -2.781], [-1.553, -0.897, -2.781], [-3.106, 1.793, -2.781], [-4.659, 4.483, -2.781], [-4.659, -2.69, -2.193], [-6.212, 0.0, -2.193], [-3.106, 0.0, -2.193], [-4.659, 2.69, -2.193], [0.0, 0.0, -2.193], [-1.553, 2.69, -2.193], [-3.106, 5.38, -2.193], [-4.659, -2.69, -0.294], [-6.212, 0.0, -0.294], [-3.106, 0.0, -0.294], [-4.659, 2.69, -0.294], [0.0, 0.0, -0.294], [-1.553, 2.69, -0.294], [-3.106, 5.38, -0.294], [-6.212, -3.586, 0.294], [-1.553, 4.483, 0.294], [-4.659, -0.897, 0.294], [-6.212, 1.793, 0.294], [-1.553, -0.897, 0.294], [-3.106, 1.793, 0.294], [-4.659, 4.483, 0.294], [-6.212, -3.586, 2.193], [-1.553, 4.483, 2.193], [-4.659, -0.897, 2.193], [-6.212, 1.793, 2.193], [-1.553, -0.897, 2.193], [-3.106, 1.793, 2.193], [-4.659, 4.483, 2.193], [-4.659, -2.69, 2.781], [-6.212, 0.0, 2.781], [-3.106, 0.0, 2.781], [-4.659, 2.69, 2.781], [0.0, 0.0, 2.781], [-1.553, 2.69, 2.781], [-3.106, 5.38, 2.781], [-4.66, -2.69, 4.686], [-6.212, 0.0, 4.69], [-3.106, -0.002, 4.688], [-4.661, 2.69, 4.688], [0.0, 0.001, 4.691], [-1.551, 2.69, 4.689], [-3.105, 5.381, 4.69], [-6.21, -3.586, 5.266], [-1.553, 4.484, 5.266], [-4.661, -0.898, 5.264], [-6.214, 1.792, 5.266], [-1.552, -0.895, 5.266], [-3.106, 1.793, 5.257], [-4.66, 4.485, 5.261], [-3.104, 1.792, 7.162], [-4.658, 4.487, 7.17], [-4.663, -0.899, 7.177], [-1.554, 4.484, 7.181], [-6.207, -3.585, 7.183], [-6.214, 1.792, 7.184], [-1.551, -0.89, 7.185], [-4.651, 2.693, 7.73], [-3.115, 0.005, 7.735], [-1.556, 2.686, 7.734], [-3.11, 5.383, 7.741], [-6.212, -0.003, 7.749], [-6.208, -5.374, 7.75], [-4.652, -2.69, 7.753], [-4.641, 2.685, 9.633], [-3.125, 0.007, 9.651], [-1.561, 2.681, 9.652], [-3.112, 5.394, 9.661], [-6.215, -0.008, 9.68], [-4.644, -2.694, 9.678], [-6.204, -5.366, 9.696], [-1.574, -0.88, 10.188], [-6.182, 1.798, 10.199], [-1.571, 4.475, 10.197], [-3.108, 1.787, 10.214], [-6.208, -3.553, 10.22], [-4.655, -0.906, 10.238], [-4.649, 4.462, 10.249], [-1.662, -0.791, 12.102], [-6.071, 1.871, 12.11], [-1.62, 4.371, 12.108], [-4.537, 4.295, 12.129], [-4.602, -0.884, 12.176], [-6.297, -3.434, 12.169], [-3.106, 1.74, 12.217], [-4.633, 2.7, 12.836], [-1.592, 2.744, 12.854], [-3.119, -0.069, 12.881], [-7.736, 2.67, 12.852], [-3.163, 5.377, 12.913], [-6.333, 0.057, 13.046], [-5.184, -2.32, 13.113], [-1.489, 6.25, 15.056], [-4.36, -2.92, 15.188], [-0.78, 3.51, 15.228], [-2.825, 1.68, 15.28], [-3.473, 4.395, 15.268], [-2.43, -0.933, 15.293], [-4.95, -0.002, 15.267], [-0.274, 0.762, 15.278], [-5.473, 2.544, 15.314], [-3.179, 3.06, 17.398], [-1.619, 7.491, 17.398], [-4.725, -1.473, 17.334], [-5.278, 1.202, 17.41], [-3.721, 5.71, 17.374], [-0.615, 2.114, 17.369], [-1.066, 4.861, 17.359], [-5.736, 3.919, 17.441], [-2.63, 0.394, 17.409], [-2.395, 5.27, 19.521], [-5.52, -3.698, 19.535], [-3.953, 0.783, 19.538], [-6.506, 1.723, 19.521], [-3.418, -1.89, 19.513], [-1.848, 2.63, 19.505], [-4.502, 3.455, 19.542], [-1.408, -0.16, 19.504], [-6.05, -1.05, 19.5], [-4.736, 4.81, 21.682], [-1.63, 1.234, 21.577], [-6.288, 0.339, 21.612], [-6.83, 2.992, 21.652], [-3.716, -0.617, 21.645], [-2.144, 3.874, 21.668], [-2.652, 6.646, 21.667], [-5.745, -2.31, 21.702], [-4.195, 2.165, 21.662]]}, "structure_relaxed_in_r2scan": {"lattice_angstrom": [[-1.553, 8.069, 0.0], [-6.212, -5.38, 0.0], [-2.426, -3.096, 38.164]], "species": ["Si", "Si", "Si", "Si", "Si", "Ti", "Ti", "Si", "Ti", "Si", "Ti", "Ti", "Ti", "Si", "Si", "Si", "N", "N", "N", "N", "N", "N", "N", "Al", "Al", "Al", "Al", "Al", "Al", "Al", "N", "N", "N", "N", "N", "N", "N", "Al", "Al", "Al", "Al", "Al", "Al", "Al", "N", "N", "N", "N", "N", "N", "N", "Al", "Al", "Al", "Al", "Al", "Al", "Al", "N", "N", "N", "N", "N", "N", "N", "Al", "Al", "Al", "Al", "Al", "Al", "Al", "N", "N", "N", "N", "N", "N", "N", "Al", "Al", "Al", "Al", "Al", "Al", "Al", "N", "N", "N", "N", "N", "N", "N", "Al", "Al", "Al", "Al", "Al", "Al", "Al", "N", "N", "N", "N", "N", "N", "N", "Al", "Al", "Al", "Al", "Al", "Al", "Al", "N", "N", "N", "N", "N", "N", "N", "Al", "Al", "Al", "Al", "Al", "Al", "Al", "N", "N", "N", "N", "N", "N", "N", "Al", "Al", "Al", "Al", "Al", "Al", "Al", "N", "N", "N", "N", "N", "N", "N", "Si", "Si", "Si", "Ti", "Ti", "Ti", "Si", "Si", "Si", "Ti", "Si", "Si", "Ti", "Si", "Si", "Ti", "Ti", "Ti", "Ti", "Si", "Si", "Si", "Si", "Si", "Si", "Ti", "Ti", "Ti", "Si", "Si", "Si", "Si", "Si", "Si", "Ti", "Ti", "Ti", "Si", "Si", "Si", "Si", "Si", "Si"], "cartesian_positions_angstrom": [[-2.67, 3.005, -14.489], [-6.751, -0.831, -14.245], [-4.205, -1.509, -14.415], [-5.187, 3.86, -14.35], [-7.264, 1.949, -14.234], [-3.147, 5.711, -14.229], [-6.185, -3.368, -14.318], [-2.077, 0.475, -14.019], [-4.685, 1.183, -14.154], [-3.417, -0.33, -12.228], [-4.191, -2.8, -12.283], [-6.723, 0.509, -12.19], [-1.612, 2.924, -12.325], [-5.677, -4.94, -12.113], [-3.222, 4.847, -11.884], [-4.734, 2.842, -11.983], [-3.112, 0.009, -10.373], [-6.201, -5.357, -10.337], [-6.252, 0.031, -10.233], [-4.638, -2.681, -10.207], [-3.114, 5.357, -10.132], [-1.539, 2.674, -10.251], [-4.657, 2.667, -10.133], [-1.561, -0.876, -9.737], [-4.683, -0.886, -9.718], [-6.197, -3.555, -9.68], [-1.538, 4.452, -9.634], [-6.22, 1.791, -9.607], [-3.08, 1.782, -9.678], [-4.693, 4.482, -9.578], [-1.55, -0.88, -7.812], [-4.656, -0.881, -7.787], [-6.21, -3.588, -7.768], [-1.546, 4.474, -7.737], [-6.228, 1.801, -7.732], [-3.101, 1.781, -7.768], [-4.661, 4.481, -7.705], [-3.098, 5.392, -7.18], [-3.104, -0.004, -7.178], [-4.665, -2.676, -7.175], [-0.012, 0.011, -7.162], [-6.208, -0.002, -7.167], [-1.553, 2.68, -7.169], [-4.653, 2.682, -7.159], [-4.664, -2.684, -5.271], [-6.208, 0.0, -5.268], [-3.103, -0.004, -5.276], [-4.656, 2.686, -5.263], [-0.006, 0.003, -5.267], [-1.555, 2.687, -5.268], [-3.102, 5.389, -5.276], [-6.212, -3.583, -4.678], [-1.553, 4.484, -4.684], [-4.658, -0.895, -4.679], [-6.213, 1.793, -4.68], [-1.554, -0.896, -4.675], [-3.105, 1.79, -4.679], [-4.658, 4.487, -4.689], [-6.212, -3.586, -2.781], [-1.553, 4.483, -2.781], [-4.659, -0.897, -2.781], [-6.212, 1.793, -2.781], [-1.553, -0.897, -2.781], [-3.106, 1.793, -2.781], [-4.659, 4.483, -2.781], [-4.659, -2.69, -2.193], [-6.212, 0.0, -2.193], [-3.106, 0.0, -2.193], [-4.659, 2.69, -2.193], [0.0, 0.0, -2.193], [-1.553, 2.69, -2.193], [-3.106, 5.38, -2.193], [-4.659, -2.69, -0.294], [-6.212, 0.0, -0.294], [-3.106, 0.0, -0.294], [-4.659, 2.69, -0.294], [0.0, 0.0, -0.294], [-1.553, 2.69, -0.294], [-3.106, 5.38, -0.294], [-6.212, -3.586, 0.294], [-1.553, 4.483, 0.294], [-4.659, -0.897, 0.294], [-6.212, 1.793, 0.294], [-1.553, -0.897, 0.294], [-3.106, 1.793, 0.294], [-4.659, 4.483, 0.294], [-6.212, -3.586, 2.193], [-1.553, 4.483, 2.193], [-4.659, -0.897, 2.193], [-6.212, 1.793, 2.193], [-1.553, -0.897, 2.193], [-3.106, 1.793, 2.193], [-4.659, 4.483, 2.193], [-4.659, -2.69, 2.781], [-6.212, 0.0, 2.781], [-3.106, 0.0, 2.781], [-4.659, 2.69, 2.781], [0.0, 0.0, 2.781], [-1.553, 2.69, 2.781], [-3.106, 5.38, 2.781], [-4.655, -2.691, 4.678], [-6.208, -0.002, 4.682], [-3.102, -0.003, 4.679], [-4.656, 2.689, 4.68], [0.004, 0.001, 4.682], [-1.547, 2.689, 4.679], [-3.102, 5.38, 4.682], [-6.205, -3.585, 5.275], [-1.549, 4.481, 5.273], [-4.655, -0.9, 5.273], [-6.208, 1.792, 5.273], [-1.548, -0.895, 5.274], [-3.1, 1.791, 5.264], [-4.656, 4.484, 5.27], [-3.095, 1.789, 7.158], [-4.653, 4.484, 7.167], [-4.653, -0.904, 7.174], [-1.547, 4.478, 7.176], [-6.199, -3.583, 7.178], [-6.205, 1.791, 7.176], [-1.546, -0.891, 7.178], [-4.641, 2.689, 7.75], [-3.108, 0.004, 7.76], [-1.549, 2.681, 7.762], [-3.102, 5.38, 7.757], [-6.203, -0.006, 7.763], [-6.202, -5.374, 7.765], [-4.644, -2.694, 7.784], [-4.627, 2.68, 9.635], [-3.117, 0.005, 9.66], [-1.553, 2.674, 9.665], [-3.1, 5.39, 9.651], [-6.202, -0.01, 9.667], [-4.633, -2.698, 9.697], [-6.197, -5.364, 9.678], [-1.557, -0.885, 10.208], [-6.178, 1.798, 10.211], [-1.556, 4.477, 10.221], [-3.101, 1.783, 10.273], [-6.198, -3.565, 10.272], [-4.65, -0.905, 10.281], [-4.627, 4.456, 10.294], [-1.634, -0.813, 12.094], [-6.075, 1.88, 12.091], [-1.566, 4.392, 12.102], [-4.462, 4.269, 12.143], [-4.587, -0.88, 12.202], [-6.293, -3.423, 12.193], [-3.094, 1.723, 12.248], [-4.655, 2.702, 12.882], [-1.58, 2.777, 12.888], [-3.079, -0.099, 12.913], [-7.71, 2.653, 12.933], [-3.103, 5.392, 12.956], [-6.32, 0.098, 13.081], [-5.221, -2.296, 13.166], [-1.51, 6.283, 15.055], [-4.396, -2.924, 15.222], [-0.911, 3.54, 15.251], [-2.902, 1.675, 15.354], [-3.534, 4.455, 15.331], [-2.442, -0.908, 15.339], [-5.016, -0.029, 15.332], [-0.302, 0.81, 15.325], [-5.522, 2.533, 15.34], [-3.237, 3.056, 17.461], [-1.685, 7.498, 17.439], [-4.773, -1.479, 17.401], [-5.322, 1.196, 17.452], [-3.768, 5.718, 17.446], [-0.667, 2.126, 17.418], [-1.143, 4.859, 17.414], [-5.81, 3.921, 17.487], [-2.702, 0.393, 17.474], [-2.448, 5.265, 19.577], [-5.576, -3.693, 19.602], [-4.024, 0.787, 19.594], [-6.566, 1.734, 19.558], [-3.464, -1.907, 19.586], [-1.917, 2.62, 19.579], [-4.565, 3.456, 19.629], [-1.451, -0.147, 19.563], [-6.104, -1.064, 19.55], [-4.813, 4.812, 21.83], [-1.698, 1.231, 21.683], [-6.353, 0.34, 21.64], [-6.881, 2.998, 21.743], [-3.754, -0.601, 21.692], [-2.216, 3.874, 21.749], [-2.682, 6.616, 21.712], [-5.804, -2.319, 21.794], [-4.226, 2.13, 21.782]]}}, {"contact_face": "(010)", "contact_strains_percent": [-0.7, -3.5], "area_angstrom2": 58.5, "formula": "Al56N63Si35Ti20", "electron_barrier_eV": 2.44, "hole_barrier_eV": 3.16, "interface_energy_J_per_m2": 1.86, "rough_electron_barrier_at_the_opposite_face_eV": 2.34, "k_mesh": [4, 4, 1], "largest_force_eV_per_angstrom": 0.063, "relaxation_settled": true, "thickest_mixed_layer_angstrom": 0.0, "contact_atoms": 55, "contact_atoms_over_3.6_angstrom_from_the_semiconductors": 32, "structure_from_the_learned_potential": {"lattice_angstrom": [[-1.553, 8.069, 0.0], [-6.212, -5.38, 0.0], [-1.395, -4.894, 34.189]], "species": ["Ti", "Ti", "Ti", "Si", "Si", "Si", "Si", "Si", "Si", "Ti", "Ti", "Ti", "Si", "Si", "Ti", "N", "N", "N", "N", "N", "N", "N", "Al", "Al", "Al", "Al", "Al", "Al", "Al", "N", "N", "N", "N", "N", "N", "N", "Al", "Al", "Al", "Al", "Al", "Al", "Al", "N", "N", "N", "N", "N", "N", "N", "Al", "Al", "Al", "Al", "Al", "Al", "Al", "N", "N", "N", "N", "N", "N", "N", "Al", "Al", "Al", "Al", "Al", "Al", "Al", "N", "N", "N", "N", "N", "N", "N", "Al", "Al", "Al", "Al", "Al", "Al", "Al", "N", "N", "N", "N", "N", "N", "N", "Al", "Al", "Al", "Al", "Al", "Al", "Al", "N", "N", "N", "N", "N", "N", "N", "Al", "Al", "Al", "Al", "Al", "Al", "Al", "N", "N", "N", "N", "N", "N", "N", "Al", "Al", "Al", "Al", "Al", "Al", "Al", "N", "N", "N", "N", "N", "N", "N", "Si", "Ti", "Si", "Ti", "Si", "Ti", "Ti", "Si", "Si", "Si", "Si", "Si", "Si", "Ti", "Ti", "Ti", "Si", "Si", "Si", "Si", "Si", "Si", "Ti", "Ti", "Ti", "Si", "Si", "Si", "Si", "Si", "Si", "Ti", "Ti", "Ti", "Si", "Si", "Si", "Si", "Si", "Si"], "cartesian_positions_angstrom": [[-6.909, -1.339, -14.677], [-5.386, 3.149, -14.599], [-2.267, -0.428, -14.566], [-3.847, 1.359, -14.208], [-2.235, 5.828, -13.869], [-5.387, -3.121, -13.785], [-2.997, 3.652, -13.496], [-1.577, 8.013, -13.422], [-4.618, -0.942, -13.462], [-6.156, 0.769, -12.453], [-1.492, 1.95, -12.44], [-4.452, 5.427, -12.411], [-3.323, 0.245, -11.963], [-4.366, 2.549, -11.934], [-6.531, 3.666, -11.653], [-3.195, 5.408, -10.42], [-6.228, 0.044, -10.422], [-1.545, 2.644, -10.368], [-4.638, -2.788, -10.312], [-3.129, -0.021, -10.214], [-7.684, 2.752, -10.182], [-4.635, 2.706, -10.13], [-1.607, 4.498, -9.874], [-4.733, -0.959, -9.748], [-1.501, -0.915, -9.735], [-3.053, 1.798, -9.595], [-4.614, 4.53, -9.578], [-6.21, 1.742, -9.576], [-6.259, -3.53, -9.554], [-1.563, 4.484, -7.899], [-4.676, -0.913, -7.841], [-1.546, -0.898, -7.824], [-3.095, 1.791, -7.748], [-6.204, 1.776, -7.732], [-4.651, 4.487, -7.729], [-6.22, -3.562, -7.718], [-3.11, -0.023, -7.193], [-6.226, -0.031, -7.188], [-3.082, 5.388, -7.184], [-0.01, -0.003, -7.164], [-1.562, 2.724, -7.153], [-4.653, -2.678, -7.144], [-4.654, 2.685, -7.136], [-4.655, -2.686, -5.268], [-6.216, -0.013, -5.296], [-3.11, -0.009, -5.298], [-4.659, 2.686, -5.263], [-0.006, -0.001, -5.28], [-1.558, 2.701, -5.275], [-3.094, 5.381, -5.293], [-6.213, -3.585, -4.674], [-1.553, 4.486, -4.663], [-4.66, -0.896, -4.669], [-6.217, 1.787, -4.676], [-1.555, -0.898, -4.674], [-3.106, 1.787, -4.673], [-4.652, 4.485, -4.672], [-6.212, -3.586, -2.781], [-1.553, 4.483, -2.781], [-4.659, -0.897, -2.781], [-6.212, 1.793, -2.781], [-1.553, -0.897, -2.781], [-3.106, 1.793, -2.781], [-4.659, 4.483, -2.781], [-4.659, -2.69, -2.193], [-6.212, 0.0, -2.193], [-3.106, 0.0, -2.193], [-4.659, 2.69, -2.193], [0.0, 0.0, -2.193], [-1.553, 2.69, -2.193], [-3.106, 5.38, -2.193], [-4.659, -2.69, -0.294], [-6.212, 0.0, -0.294], [-3.106, 0.0, -0.294], [-4.659, 2.69, -0.294], [0.0, 0.0, -0.294], [-1.553, 2.69, -0.294], [-3.106, 5.38, -0.294], [-6.212, -3.586, 0.294], [-1.553, 4.483, 0.294], [-4.659, -0.897, 0.294], [-6.212, 1.793, 0.294], [-1.553, -0.897, 0.294], [-3.106, 1.793, 0.294], [-4.659, 4.483, 0.294], [-6.212, -3.586, 2.193], [-1.553, 4.483, 2.193], [-4.659, -0.897, 2.193], [-6.212, 1.793, 2.193], [-1.553, -0.897, 2.193], [-3.106, 1.793, 2.193], [-4.659, 4.483, 2.193], [-4.659, -2.69, 2.781], [-6.212, 0.0, 2.781], [-3.106, 0.0, 2.781], [-4.659, 2.69, 2.781], [0.0, 0.0, 2.781], [-1.553, 2.69, 2.781], [-3.106, 5.38, 2.781], [-4.655, -2.693, 4.686], [-6.226, 0.0, 4.688], [-3.097, 0.011, 4.701], [-4.662, 2.687, 4.696], [-0.001, -0.01, 4.683], [-1.554, 2.699, 4.7], [-3.101, 5.375, 4.679], [-6.214, -3.598, 5.241], [-1.564, 4.491, 5.296], [-4.667, -0.889, 5.23], [-6.216, 1.788, 5.266], [-1.547, -0.915, 5.265], [-3.105, 1.811, 5.273], [-4.644, 4.487, 5.259], [-4.668, -0.88, 7.12], [-6.203, -3.616, 7.137], [-4.634, 4.493, 7.165], [-1.55, -0.929, 7.176], [-6.22, 1.78, 7.193], [-3.102, 1.834, 7.225], [-1.567, 4.495, 7.243], [-4.659, -2.689, 7.634], [-3.09, 0.001, 7.652], [-1.489, 2.694, 7.746], [-4.7, 2.723, 7.734], [-6.208, -0.014, 7.75], [-1.573, 8.048, 7.745], [-3.121, 5.386, 7.889], [-4.547, -2.543, 9.492], [-3.181, 0.064, 9.528], [-1.339, 2.525, 9.641], [-1.612, 7.931, 9.652], [-6.018, -0.117, 9.682], [-4.832, 2.851, 9.685], [-3.389, 5.332, 9.856], [-4.503, -0.905, 10.014], [-3.111, 1.935, 10.219], [-4.897, 4.525, 10.29], [-6.328, 1.652, 10.506], [-0.568, 1.228, 10.548], [-6.714, -1.666, 11.137], [-2.082, -0.703, 11.176], [-2.484, 5.223, 11.419], [-5.11, -3.645, 12.148], [-3.848, 1.0, 12.333], [-4.458, -1.29, 12.42], [-2.865, 3.238, 12.628], [-7.599, 2.155, 12.741], [-1.343, 1.367, 13.19], [-4.465, 5.0, 13.288], [-5.958, 0.487, 13.522], [-2.134, -0.851, 14.045], [-5.184, 2.763, 14.167], [-6.796, -1.761, 13.991], [-2.126, 5.433, 14.634], [-3.625, 0.948, 14.756], [-5.24, -3.543, 14.627], [-2.879, 3.206, 15.385], [-4.456, -1.295, 15.376], [-7.541, 2.273, 15.388], [-4.436, 4.996, 16.118], [-5.986, 0.496, 16.213], [-1.334, 1.39, 16.123], [-2.109, -0.846, 16.727], [-5.182, 2.741, 16.756], [-6.802, -1.741, 16.741], [-3.656, 0.939, 17.534], [-5.219, -3.528, 17.399], [-2.111, 5.435, 17.512], [-4.461, -1.305, 18.171], [-7.516, 2.304, 18.169], [-2.884, 3.189, 18.257], [-4.44, 4.982, 18.784], [-5.992, 0.496, 18.852], [-1.335, 1.396, 18.767]]}, "structure_relaxed_in_r2scan": {"lattice_angstrom": [[-1.553, 8.069, 0.0], [-6.212, -5.38, 0.0], [-1.433, -4.871, 34.209]], "species": ["Ti", "Ti", "Ti", "Si", "Si", "Si", "Si", "Si", "Si", "Ti", "Ti", "Ti", "Si", "Si", "Ti", "N", "N", "N", "N", "N", "N", "N", "Al", "Al", "Al", "Al", "Al", "Al", "Al", "N", "N", "N", "N", "N", "N", "N", "Al", "Al", "Al", "Al", "Al", "Al", "Al", "N", "N", "N", "N", "N", "N", "N", "Al", "Al", "Al", "Al", "Al", "Al", "Al", "N", "N", "N", "N", "N", "N", "N", "Al", "Al", "Al", "Al", "Al", "Al", "Al", "N", "N", "N", "N", "N", "N", "N", "Al", "Al", "Al", "Al", "Al", "Al", "Al", "N", "N", "N", "N", "N", "N", "N", "Al", "Al", "Al", "Al", "Al", "Al", "Al", "N", "N", "N", "N", "N", "N", "N", "Al", "Al", "Al", "Al", "Al", "Al", "Al", "N", "N", "N", "N", "N", "N", "N", "Al", "Al", "Al", "Al", "Al", "Al", "Al", "N", "N", "N", "N", "N", "N", "N", "Si", "Ti", "Si", "Ti", "Si", "Ti", "Ti", "Si", "Si", "Si", "Si", "Si", "Si", "Ti", "Ti", "Ti", "Si", "Si", "Si", "Si", "Si", "Si", "Ti", "Ti", "Ti", "Si", "Si", "Si", "Si", "Si", "Si", "Ti", "Ti", "Ti", "Si", "Si", "Si", "Si", "Si", "Si"], "cartesian_positions_angstrom": [[-6.913, -1.351, -14.724], [-5.39, 3.158, -14.612], [-2.257, -0.436, -14.559], [-3.838, 1.372, -14.163], [-2.216, 5.813, -13.831], [-5.404, -3.109, -13.747], [-2.948, 3.637, -13.475], [-1.559, 8.005, -13.429], [-4.619, -0.927, -13.451], [-6.15, 0.763, -12.4], [-1.472, 1.955, -12.382], [-4.436, 5.376, -12.402], [-3.309, 0.257, -11.966], [-4.384, 2.574, -11.933], [-6.554, 3.671, -11.638], [-3.201, 5.409, -10.384], [-6.235, 0.049, -10.39], [-1.541, 2.645, -10.326], [-4.647, -2.78, -10.256], [-3.135, -0.012, -10.2], [-7.698, 2.761, -10.137], [-4.617, 2.707, -10.092], [-1.612, 4.498, -9.879], [-4.732, -0.952, -9.752], [-1.505, -0.908, -9.739], [-3.05, 1.801, -9.593], [-4.623, 4.528, -9.576], [-6.206, 1.756, -9.591], [-6.257, -3.524, -9.538], [-1.564, 4.485, -7.863], [-4.677, -0.907, -7.813], [-1.551, -0.897, -7.8], [-3.09, 1.788, -7.724], [-6.204, 1.778, -7.718], [-4.652, 4.488, -7.704], [-6.219, -3.56, -7.685], [-3.111, -0.022, -7.194], [-6.227, -0.026, -7.193], [-3.083, 5.389, -7.188], [-0.009, -0.003, -7.176], [-1.562, 2.726, -7.152], [-4.651, -2.674, -7.148], [-4.653, 2.684, -7.147], [-4.655, -2.684, -5.257], [-6.216, -0.012, -5.284], [-3.11, -0.008, -5.284], [-4.659, 2.687, -5.256], [-0.004, 0.0, -5.272], [-1.558, 2.702, -5.26], [-3.094, 5.382, -5.28], [-6.213, -3.584, -4.684], [-1.553, 4.488, -4.671], [-4.661, -0.895, -4.677], [-6.216, 1.788, -4.687], [-1.554, -0.897, -4.683], [-3.106, 1.788, -4.682], [-4.652, 4.485, -4.683], [-6.212, -3.586, -2.781], [-1.553, 4.483, -2.781], [-4.659, -0.897, -2.781], [-6.212, 1.793, -2.781], [-1.553, -0.897, -2.781], [-3.106, 1.793, -2.781], [-4.659, 4.483, -2.781], [-4.659, -2.69, -2.193], [-6.212, 0.0, -2.193], [-3.106, 0.0, -2.193], [-4.659, 2.69, -2.193], [0.0, 0.0, -2.193], [-1.553, 2.69, -2.193], [-3.106, 5.38, -2.193], [-4.659, -2.69, -0.294], [-6.212, 0.0, -0.294], [-3.106, 0.0, -0.294], [-4.659, 2.69, -0.294], [0.0, 0.0, -0.294], [-1.553, 2.69, -0.294], [-3.106, 5.38, -0.294], [-6.212, -3.586, 0.294], [-1.553, 4.483, 0.294], [-4.659, -0.897, 0.294], [-6.212, 1.793, 0.294], [-1.553, -0.897, 0.294], [-3.106, 1.793, 0.294], [-4.659, 4.483, 0.294], [-6.212, -3.586, 2.193], [-1.553, 4.483, 2.193], [-4.659, -0.897, 2.193], [-6.212, 1.793, 2.193], [-1.553, -0.897, 2.193], [-3.106, 1.793, 2.193], [-4.659, 4.483, 2.193], [-4.659, -2.69, 2.781], [-6.212, 0.0, 2.781], [-3.106, 0.0, 2.781], [-4.659, 2.69, 2.781], [0.0, 0.0, 2.781], [-1.553, 2.69, 2.781], [-3.106, 5.38, 2.781], [-4.652, -2.694, 4.675], [-6.225, -0.0, 4.679], [-3.096, 0.009, 4.688], [-4.663, 2.685, 4.684], [-0.001, -0.011, 4.677], [-1.551, 2.7, 4.69], [-3.099, 5.375, 4.671], [-6.211, -3.599, 5.251], [-1.562, 4.492, 5.308], [-4.664, -0.89, 5.236], [-6.216, 1.787, 5.28], [-1.548, -0.916, 5.277], [-3.104, 1.809, 5.278], [-4.64, 4.483, 5.266], [-4.664, -0.882, 7.108], [-6.198, -3.617, 7.137], [-4.629, 4.486, 7.152], [-1.554, -0.928, 7.176], [-6.222, 1.775, 7.193], [-3.102, 1.833, 7.198], [-1.565, 4.494, 7.24], [-4.646, -2.69, 7.65], [-3.093, 0.007, 7.678], [-1.496, 2.687, 7.762], [-4.696, 2.717, 7.756], [-6.2, -0.022, 7.773], [-1.574, 8.047, 7.777], [-3.123, 5.384, 7.914], [-4.494, -2.54, 9.476], [-3.199, 0.092, 9.528], [-1.34, 2.511, 9.634], [-1.641, 7.935, 9.66], [-6.01, -0.14, 9.689], [-4.839, 2.843, 9.68], [-3.363, 5.31, 9.862], [-4.482, -0.919, 10.056], [-3.138, 1.949, 10.275], [-4.886, 4.512, 10.297], [-6.391, 1.604, 10.544], [-0.567, 1.237, 10.558], [-6.754, -1.599, 11.058], [-2.102, -0.699, 11.169], [-2.459, 5.289, 11.448], [-5.106, -3.658, 12.153], [-3.91, 1.015, 12.334], [-4.503, -1.287, 12.427], [-2.838, 3.278, 12.626], [-7.66, 2.095, 12.728], [-1.368, 1.368, 13.199], [-4.472, 5.009, 13.284], [-5.98, 0.495, 13.545], [-2.162, -0.85, 14.05], [-5.212, 2.767, 14.141], [-6.812, -1.757, 13.98], [-2.147, 5.446, 14.655], [-3.65, 0.949, 14.772], [-5.264, -3.535, 14.641], [-2.904, 3.207, 15.355], [-4.481, -1.288, 15.374], [-7.562, 2.282, 15.378], [-4.477, 4.992, 16.099], [-6.012, 0.5, 16.215], [-1.354, 1.399, 16.125], [-2.138, -0.844, 16.754], [-5.205, 2.744, 16.764], [-6.829, -1.73, 16.762], [-3.673, 0.941, 17.585], [-5.24, -3.513, 17.446], [-2.133, 5.45, 17.552], [-4.498, -1.297, 18.19], [-7.529, 2.314, 18.166], [-2.92, 3.203, 18.273], [-4.472, 4.986, 18.796], [-6.014, 0.517, 18.891], [-1.342, 1.417, 18.792]]}}, {"contact_face": "(001)", "contact_strains_percent": [-2.0, -2.5], "area_angstrom2": 75.2, "formula": "Al81N92Si60Ti32", "electron_barrier_eV": 2.45, "hole_barrier_eV": 3.15, "interface_energy_J_per_m2": 2.01, "rough_electron_barrier_at_the_opposite_face_eV": 2.39, "k_mesh": [4, 4, 1], "largest_force_eV_per_angstrom": 0.103, "relaxation_settled": true, "thickest_mixed_layer_angstrom": 0.6, "contact_atoms": 92, "contact_atoms_over_3.6_angstrom_from_the_semiconductors": 53, "structure_from_the_learned_potential": {"lattice_angstrom": [[9.318, 0.0, 0.0], [-4.659, 8.069, 0.0], [-2.706, -1.912, 40.583]], "species": ["Ti", "Ti", "Si", "Si", "Si", "Si", "Si", "Si", "Ti", "Si", "Ti", "Si", "N", "N", "Ti", "Ti", "Ti", "Ti", "Si", "Si", "Si", "Si", "Si", "N", "N", "N", "N", "N", "N", "N", "N", "N", "Al", "Al", "Al", "Al", "Al", "Al", "Al", "Al", "Al", "N", "N", "N", "N", "N", "N", "N", "N", "N", "Al", "Al", "Al", "Al", "Al", "Al", "Al", "Al", "Al", "N", "N", "N", "N", "N", "N", "N", "N", "N", "Al", "Al", "Al", "Al", "Al", "Al", "Al", "Al", "Al", "N", "N", "N", "N", "N", "N", "N", "N", "N", "Al", "Al", "Al", "Al", "Al", "Al", "Al", "Al", "Al", "N", "N", "N", "N", "N", "N", "N", "N", "N", "Al", "Al", "Al", "Al", "Al", "Al", "Al", "Al", "Al", "N", "N", "N", "N", "N", "N", "N", "N", "N", "Al", "Al", "Al", "Al", "Al", "Al", "Al", "Al", "Al", "N", "N", "N", "N", "N", "N", "N", "N", "N", "Al", "Al", "Al", "Al", "Al", "Al", "Al", "Al", "Al", "N", "N", "N", "N", "N", "N", "N", "N", "N", "Al", "Al", "Al", "Al", "Al", "Al", "Al", "Al", "Al", "N", "N", "N", "N", "N", "N", "N", "N", "N", "Al", "Al", "Al", "Al", "Al", "Al", "Al", "Al", "Al", "N", "N", "N", "N", "N", "N", "N", "N", "N", "Si", "Si", "Si", "Si", "Ti", "Ti", "Ti", "Si", "Ti", "Si", "Si", "Si", "Ti", "Ti", "Si", "Si", "Si", "Ti", "Si", "Ti", "Si", "Si", "Si", "Ti", "Ti", "Ti", "Ti", "Si", "Si", "Si", "Si", "Si", "Si", "Si", "Si", "Ti", "Ti", "Ti", "Ti", "Si", "Si", "Si", "Si", "Si", "Si", "Si", "Si", "Ti", "Ti", "Ti", "Ti", "Si", "Si", "Si", "Si", "Si", "Si", "Si", "Si", "Ti", "Ti", "Ti", "Ti", "Si", "Si", "Si", "Si", "Si", "Si", "Si", "Si"], "cartesian_positions_angstrom": [[4.538, 5.042, -14.497], [2.101, 1.093, -14.5], [-2.532, 6.474, -14.473], [2.2, 3.783, -14.489], [4.545, 7.724, -14.457], [6.885, 3.781, -14.437], [-0.157, 2.412, -14.442], [4.389, 2.324, -14.428], [-0.15, 5.115, -14.393], [-0.233, 7.897, -14.341], [6.822, 1.057, -14.317], [2.244, 6.376, -14.32], [4.57, 4.642, -12.454], [1.772, 0.914, -12.453], [1.148, 7.394, -12.283], [-2.874, 5.298, -12.251], [-1.423, 2.887, -12.207], [1.38, 2.844, -12.211], [5.185, 2.973, -12.196], [0.007, 0.595, -12.178], [-1.687, 7.704, -12.122], [2.867, 5.075, -12.12], [-0.147, 5.128, -11.859], [4.69, 2.684, -10.421], [-0.004, 0.024, -10.395], [1.515, 8.021, -10.34], [-1.534, 8.043, -10.288], [3.084, 5.384, -10.287], [-3.083, 5.395, -10.213], [7.751, 2.674, -10.199], [1.567, 2.727, -10.201], [0.001, 5.373, -10.093], [3.125, 1.794, -9.734], [3.1, 7.187, -9.726], [4.67, 4.499, -9.714], [6.207, 1.742, -9.704], [-3.121, 7.179, -9.677], [0.005, 1.814, -9.65], [-1.589, 4.461, -9.587], [-0.008, 7.183, -9.582], [1.575, 4.483, -9.57], [3.126, 1.789, -7.834], [3.114, 7.179, -7.83], [4.65, 4.473, -7.82], [6.198, 1.776, -7.813], [-3.117, 7.189, -7.797], [0.004, 1.784, -7.777], [-0.004, 7.175, -7.737], [-1.559, 4.478, -7.728], [1.562, 4.491, -7.721], [4.66, 2.686, -7.182], [6.198, 5.384, -7.176], [1.567, 2.679, -7.173], [7.755, 2.674, -7.17], [6.22, -0.002, -7.165], [3.12, 5.389, -7.166], [3.098, 0.011, -7.164], [9.313, 0.001, -7.163], [-0.005, 5.376, -7.13], [-0.003, -0.003, -5.281], [-1.557, 2.681, -5.282], [-3.114, 5.382, -5.286], [3.102, 0.003, -5.281], [1.558, 2.683, -5.285], [-0.001, 5.379, -5.257], [6.217, -0.002, -5.282], [4.659, 2.689, -5.292], [3.113, 5.385, -5.282], [3.107, 7.173, -4.665], [6.211, 1.791, -4.671], [4.659, 4.482, -4.671], [-3.109, 7.172, -4.671], [0.0, 1.792, -4.673], [-1.559, 4.48, -4.674], [-0.001, 7.174, -4.67], [3.107, 1.794, -4.669], [1.557, 4.481, -4.674], [3.106, 7.173, -2.781], [6.212, 1.793, -2.781], [4.659, 4.483, -2.781], [-3.106, 7.173, -2.781], [0.0, 1.793, -2.781], [-1.553, 4.483, -2.781], [0.0, 7.173, -2.781], [3.106, 1.793, -2.781], [1.553, 4.483, -2.781], [0.0, 0.0, -2.193], [-1.553, 2.69, -2.193], [-3.106, 5.38, -2.193], [3.106, 0.0, -2.193], [1.553, 2.69, -2.193], [0.0, 5.38, -2.193], [6.212, 0.0, -2.193], [4.659, 2.69, -2.193], [3.106, 5.38, -2.193], [0.0, 0.0, -0.294], [-1.553, 2.69, -0.294], [-3.106, 5.38, -0.294], [3.106, 0.0, -0.294], [1.553, 2.69, -0.294], [0.0, 5.38, -0.294], [6.212, 0.0, -0.294], [4.659, 2.69, -0.294], [3.106, 5.38, -0.294], [3.106, 7.173, 0.294], [6.212, 1.793, 0.294], [4.659, 4.483, 0.294], [-3.106, 7.173, 0.294], [0.0, 1.793, 0.294], [-1.553, 4.483, 0.294], [0.0, 7.173, 0.294], [3.106, 1.793, 0.294], [1.553, 4.483, 0.294], [3.106, 7.173, 2.193], [6.212, 1.793, 2.193], [4.659, 4.483, 2.193], [-3.106, 7.173, 2.193], [0.0, 1.793, 2.193], [-1.553, 4.483, 2.193], [0.0, 7.173, 2.193], [3.106, 1.793, 2.193], [1.553, 4.483, 2.193], [0.0, 0.0, 2.781], [-1.553, 2.69, 2.781], [-3.106, 5.38, 2.781], [3.106, 0.0, 2.781], [1.553, 2.69, 2.781], [0.0, 5.38, 2.781], [6.212, 0.0, 2.781], [4.659, 2.69, 2.781], [3.106, 5.38, 2.781], [-0.005, 0.001, 4.688], [-1.557, 2.692, 4.685], [-3.104, 5.377, 4.689], [3.111, -0.001, 4.687], [1.55, 2.688, 4.695], [-0.002, 5.379, 4.686], [6.214, 0.002, 4.688], [4.663, 2.692, 4.693], [3.107, 5.38, 4.689], [3.101, 7.172, 5.269], [6.216, 1.793, 5.274], [4.659, 4.487, 5.27], [-3.107, 7.173, 5.25], [-0.013, 1.794, 5.264], [-1.55, 4.48, 5.271], [0.008, 7.17, 5.264], [3.111, 1.793, 5.258], [1.551, 4.488, 5.262], [-3.106, 7.177, 7.149], [3.118, 1.793, 7.169], [1.55, 4.488, 7.17], [0.015, 7.168, 7.175], [-0.029, 1.796, 7.176], [3.098, 7.171, 7.184], [4.66, 4.494, 7.19], [-1.545, 4.48, 7.188], [6.22, 1.792, 7.194], [1.542, 2.685, 7.689], [-1.547, 8.055, 7.708], [4.659, 8.065, 7.726], [4.672, 2.697, 7.737], [-3.091, 5.394, 7.737], [3.094, 5.381, 7.752], [0.004, 5.382, 7.762], [6.213, 0.002, 7.776], [7.751, 2.701, 7.795], [1.539, 2.658, 9.57], [-1.542, 8.047, 9.606], [4.662, 8.061, 9.628], [-3.076, 5.412, 9.645], [4.668, 2.71, 9.662], [3.081, 5.37, 9.69], [0.014, 5.385, 9.694], [1.557, 8.066, 9.717], [7.735, 2.713, 9.773], [3.104, 1.775, 10.064], [4.685, 4.522, 10.155], [-0.003, 1.777, 10.182], [1.534, 4.415, 10.201], [-3.098, 7.201, 10.216], [3.131, 7.174, 10.231], [-0.016, 7.178, 10.249], [-1.547, 4.542, 10.296], [6.169, 1.781, 10.331], [3.044, 1.665, 11.962], [4.864, 4.694, 12.047], [1.341, 3.974, 12.048], [0.152, 1.722, 12.075], [3.316, 7.251, 12.147], [-3.022, 7.234, 12.18], [-0.187, 7.292, 12.197], [5.83, 1.598, 12.214], [-1.554, 4.85, 12.256], [1.659, 2.377, 12.664], [3.042, 0.106, 12.826], [-3.073, 5.536, 12.871], [3.81, 5.771, 13.046], [4.394, 2.913, 12.997], [-0.009, 0.173, 13.149], [1.603, 7.814, 13.163], [-0.483, 5.917, 13.225], [-0.541, 3.354, 13.253], [1.83, 4.877, 13.431], [6.699, 2.267, 13.554], [-1.785, 6.598, 15.22], [2.952, 1.172, 15.317], [5.252, 5.319, 15.322], [0.656, 2.477, 15.298], [2.987, 3.888, 15.29], [2.899, 6.618, 15.424], [0.552, 5.26, 15.419], [5.252, 2.53, 15.395], [7.652, 1.149, 15.48], [-1.74, 3.944, 15.478], [0.602, 7.983, 15.51], [-3.997, 7.934, 15.584], [4.094, 7.224, 17.6], [6.43, 3.18, 17.552], [-0.57, 7.206, 17.553], [1.798, 3.198, 17.49], [-0.519, 1.889, 17.574], [-2.901, 5.922, 17.558], [4.088, 1.883, 17.541], [1.764, 5.915, 17.564], [-0.555, 4.479, 17.564], [1.835, 0.469, 17.579], [4.132, 4.504, 17.519], [6.439, 0.451, 17.593], [-1.709, 5.204, 19.707], [0.624, 1.167, 19.705], [2.95, 5.202, 19.696], [5.264, 1.178, 19.702], [7.607, 2.471, 19.697], [5.284, 6.505, 19.711], [2.937, 2.474, 19.684], [0.613, 6.498, 19.71], [2.942, 7.938, 19.731], [5.278, 3.916, 19.694], [-1.697, 7.942, 19.724], [0.634, 3.902, 19.694], [1.77, 7.224, 21.852], [4.119, 3.18, 21.834], [-2.865, 7.21, 21.851], [-0.547, 3.188, 21.838], [6.438, 1.889, 21.839], [4.114, 5.912, 21.846], [1.796, 1.88, 21.838], [-0.548, 5.922, 21.864], [6.444, 4.478, 21.858], [8.775, 0.448, 21.836], [1.785, 4.482, 21.841], [4.111, 0.447, 21.867], [5.298, 5.223, 24.004], [7.598, 1.158, 23.956], [0.624, 5.184, 24.003], [2.947, 1.18, 24.019], [5.298, 2.48, 24.016], [2.932, 6.5, 23.956], [0.621, 2.462, 23.959], [-1.688, 6.506, 24.055], [0.586, 7.929, 24.04], [2.982, 3.91, 23.967], [-4.04, 7.952, 23.954], [-1.703, 3.899, 24.021]]}, "structure_relaxed_in_r2scan": {"lattice_angstrom": [[9.318, 0.0, 0.0], [-4.659, 8.069, 0.0], [-2.805, -2.009, 40.561]], "species": ["Ti", "Ti", "Si", "Si", "Si", "Si", "Si", "Si", "Ti", "Si", "Ti", "Si", "N", "N", "Ti", "Ti", "Ti", "Ti", "Si", "Si", "Si", "Si", "Si", "N", "N", "N", "N", "N", "N", "N", "N", "N", "Al", "Al", "Al", "Al", "Al", "Al", "Al", "Al", "Al", "N", "N", "N", "N", "N", "N", "N", "N", "N", "Al", "Al", "Al", "Al", "Al", "Al", "Al", "Al", "Al", "N", "N", "N", "N", "N", "N", "N", "N", "N", "Al", "Al", "Al", "Al", "Al", "Al", "Al", "Al", "Al", "N", "N", "N", "N", "N", "N", "N", "N", "N", "Al", "Al", "Al", "Al", "Al", "Al", "Al", "Al", "Al", "N", "N", "N", "N", "N", "N", "N", "N", "N", "Al", "Al", "Al", "Al", "Al", "Al", "Al", "Al", "Al", "N", "N", "N", "N", "N", "N", "N", "N", "N", "Al", "Al", "Al", "Al", "Al", "Al", "Al", "Al", "Al", "N", "N", "N", "N", "N", "N", "N", "N", "N", "Al", "Al", "Al", "Al", "Al", "Al", "Al", "Al", "Al", "N", "N", "N", "N", "N", "N", "N", "N", "N", "Al", "Al", "Al", "Al", "Al", "Al", "Al", "Al", "Al", "N", "N", "N", "N", "N", "N", "N", "N", "N", "Al", "Al", "Al", "Al", "Al", "Al", "Al", "Al", "Al", "N", "N", "N", "N", "N", "N", "N", "N", "N", "Si", "Si", "Si", "Si", "Ti", "Ti", "Ti", "Si", "Ti", "Si", "Si", "Si", "Ti", "Ti", "Si", "Si", "Si", "Ti", "Si", "Ti", "Si", "Si", "Si", "Ti", "Ti", "Ti", "Ti", "Si", "Si", "Si", "Si", "Si", "Si", "Si", "Si", "Ti", "Ti", "Ti", "Ti", "Si", "Si", "Si", "Si", "Si", "Si", "Si", "Si", "Ti", "Ti", "Ti", "Ti", "Si", "Si", "Si", "Si", "Si", "Si", "Si", "Si", "Ti", "Ti", "Ti", "Ti", "Si", "Si", "Si", "Si", "Si", "Si", "Si", "Si"], "cartesian_positions_angstrom": [[4.544, 5.154, -14.439], [2.124, 1.167, -14.443], [-2.547, 6.534, -14.438], [2.187, 3.885, -14.458], [4.553, 7.831, -14.47], [6.938, 3.906, -14.424], [-0.14, 2.516, -14.44], [4.372, 2.373, -14.446], [-0.138, 5.204, -14.402], [-0.22, 7.938, -14.352], [6.815, 1.146, -14.293], [2.22, 6.455, -14.301], [4.594, 4.623, -12.47], [1.752, 0.928, -12.444], [1.1, 7.435, -12.3], [-2.843, 5.326, -12.198], [-1.419, 2.918, -12.21], [1.398, 2.879, -12.192], [5.206, 2.939, -12.163], [-0.014, 0.61, -12.129], [-1.682, 7.724, -12.082], [2.877, 5.08, -12.088], [-0.103, 5.135, -11.848], [4.684, 2.687, -10.383], [-0.01, 0.023, -10.348], [1.511, 8.013, -10.309], [-1.554, 8.065, -10.23], [3.112, 5.388, -10.252], [-3.083, 5.399, -10.173], [7.748, 2.68, -10.158], [1.56, 2.732, -10.172], [0.001, 5.368, -10.047], [3.117, 1.806, -9.72], [3.092, 7.191, -9.722], [4.679, 4.494, -9.7], [6.216, 1.736, -9.719], [-3.128, 7.185, -9.673], [-0.005, 1.823, -9.652], [-1.584, 4.454, -9.592], [-0.011, 7.183, -9.597], [1.582, 4.49, -9.577], [3.125, 1.798, -7.798], [3.112, 7.179, -7.797], [4.658, 4.469, -7.787], [6.195, 1.778, -7.792], [-3.118, 7.188, -7.766], [0.007, 1.787, -7.75], [-0.008, 7.177, -7.719], [-1.56, 4.477, -7.702], [1.568, 4.493, -7.703], [4.663, 2.684, -7.175], [6.203, 5.384, -7.177], [1.567, 2.684, -7.175], [7.753, 2.674, -7.18], [6.215, -0.0, -7.173], [3.124, 5.389, -7.167], [3.098, 0.014, -7.169], [9.312, 0.003, -7.165], [-0.004, 5.377, -7.145], [-0.003, -0.001, -5.269], [-1.557, 2.681, -5.273], [-3.112, 5.384, -5.272], [3.101, 0.004, -5.27], [1.557, 2.686, -5.271], [0.0, 5.38, -5.253], [6.217, -0.002, -5.272], [4.661, 2.69, -5.273], [3.114, 5.386, -5.269], [3.108, 7.174, -4.674], [6.213, 1.79, -4.679], [4.661, 4.484, -4.679], [-3.109, 7.174, -4.68], [-0.0, 1.793, -4.683], [-1.557, 4.48, -4.687], [-0.001, 7.174, -4.682], [3.106, 1.794, -4.678], [1.557, 4.483, -4.684], [3.106, 7.173, -2.781], [6.212, 1.793, -2.781], [4.659, 4.483, -2.781], [-3.106, 7.173, -2.781], [0.0, 1.793, -2.781], [-1.553, 4.483, -2.781], [0.0, 7.173, -2.781], [3.106, 1.793, -2.781], [1.553, 4.483, -2.781], [0.0, 0.0, -2.193], [-1.553, 2.69, -2.193], [-3.106, 5.38, -2.193], [3.106, 0.0, -2.193], [1.553, 2.69, -2.193], [0.0, 5.38, -2.193], [6.212, 0.0, -2.193], [4.659, 2.69, -2.193], [3.106, 5.38, -2.193], [0.0, 0.0, -0.294], [-1.553, 2.69, -0.294], [-3.106, 5.38, -0.294], [3.106, 0.0, -0.294], [1.553, 2.69, -0.294], [0.0, 5.38, -0.294], [6.212, 0.0, -0.294], [4.659, 2.69, -0.294], [3.106, 5.38, -0.294], [3.106, 7.173, 0.294], [6.212, 1.793, 0.294], [4.659, 4.483, 0.294], [-3.106, 7.173, 0.294], [0.0, 1.793, 0.294], [-1.553, 4.483, 0.294], [0.0, 7.173, 0.294], [3.106, 1.793, 0.294], [1.553, 4.483, 0.294], [3.106, 7.173, 2.193], [6.212, 1.793, 2.193], [4.659, 4.483, 2.193], [-3.106, 7.173, 2.193], [0.0, 1.793, 2.193], [-1.553, 4.483, 2.193], [0.0, 7.173, 2.193], [3.106, 1.793, 2.193], [1.553, 4.483, 2.193], [0.0, 0.0, 2.781], [-1.553, 2.69, 2.781], [-3.106, 5.38, 2.781], [3.106, 0.0, 2.781], [1.553, 2.69, 2.781], [0.0, 5.38, 2.781], [6.212, 0.0, 2.781], [4.659, 2.69, 2.781], [3.106, 5.38, 2.781], [-0.006, 0.001, 4.68], [-1.558, 2.693, 4.676], [-3.105, 5.377, 4.681], [3.109, -0.001, 4.678], [1.549, 2.688, 4.685], [-0.003, 5.378, 4.679], [6.212, 0.003, 4.681], [4.663, 2.693, 4.684], [3.105, 5.381, 4.68], [3.101, 7.172, 5.276], [6.217, 1.793, 5.28], [4.658, 4.489, 5.273], [-3.108, 7.173, 5.256], [-0.015, 1.795, 5.269], [-1.552, 4.48, 5.278], [0.005, 7.17, 5.269], [3.11, 1.793, 5.26], [1.55, 4.488, 5.267], [-3.11, 7.175, 7.146], [3.115, 1.79, 7.155], [1.546, 4.489, 7.164], [0.01, 7.165, 7.167], [-0.03, 1.796, 7.168], [3.097, 7.169, 7.179], [4.658, 4.498, 7.177], [-1.549, 4.48, 7.185], [6.218, 1.792, 7.187], [1.541, 2.684, 7.703], [-1.551, 8.054, 7.724], [4.657, 8.068, 7.744], [4.668, 2.699, 7.744], [-3.095, 5.393, 7.758], [3.09, 5.379, 7.774], [-0.0, 5.38, 7.785], [6.209, -0.001, 7.787], [7.749, 2.699, 7.818], [1.538, 2.657, 9.565], [-1.546, 8.049, 9.606], [4.66, 8.066, 9.632], [-3.088, 5.41, 9.651], [4.667, 2.713, 9.636], [3.075, 5.372, 9.694], [0.009, 5.379, 9.699], [1.546, 8.062, 9.702], [7.733, 2.714, 9.771], [3.108, 1.784, 10.093], [4.675, 4.511, 10.191], [0.002, 1.783, 10.225], [1.53, 4.403, 10.24], [-3.103, 7.201, 10.252], [3.123, 7.182, 10.257], [-0.022, 7.175, 10.279], [-1.555, 4.541, 10.336], [6.156, 1.779, 10.347], [3.055, 1.668, 11.949], [4.826, 4.707, 12.067], [1.353, 3.952, 12.063], [0.165, 1.736, 12.091], [3.3, 7.265, 12.144], [-3.026, 7.224, 12.173], [-0.215, 7.258, 12.195], [5.819, 1.581, 12.188], [-1.596, 4.845, 12.27], [1.707, 2.346, 12.776], [3.019, 0.118, 12.836], [-3.113, 5.559, 12.904], [3.765, 5.79, 13.069], [4.314, 2.974, 13.073], [-0.003, 0.206, 13.176], [1.593, 7.807, 13.149], [-0.534, 5.916, 13.266], [-0.571, 3.322, 13.225], [1.779, 4.88, 13.451], [6.662, 2.23, 13.531], [-1.828, 6.58, 15.219], [2.826, 1.195, 15.26], [5.166, 5.292, 15.312], [0.546, 2.473, 15.328], [2.912, 3.883, 15.293], [2.859, 6.578, 15.397], [0.495, 5.223, 15.442], [5.184, 2.514, 15.387], [7.585, 1.11, 15.469], [-1.849, 3.921, 15.425], [0.483, 7.976, 15.464], [-4.081, 7.927, 15.592], [4.01, 7.212, 17.601], [6.342, 3.157, 17.544], [-0.658, 7.183, 17.536], [1.706, 3.18, 17.494], [-0.608, 1.858, 17.56], [-2.966, 5.899, 17.527], [3.997, 1.846, 17.516], [1.692, 5.898, 17.543], [-0.659, 4.457, 17.545], [1.74, 0.452, 17.566], [4.03, 4.487, 17.504], [6.33, 0.43, 17.562], [-1.802, 5.19, 19.698], [0.538, 1.157, 19.691], [2.859, 5.195, 19.678], [5.176, 1.16, 19.689], [7.509, 2.467, 19.698], [5.196, 6.499, 19.698], [2.845, 2.468, 19.683], [0.519, 6.492, 19.694], [2.851, 7.919, 19.712], [5.185, 3.886, 19.685], [-1.787, 7.916, 19.714], [0.539, 3.881, 19.682], [1.678, 7.215, 21.835], [4.024, 3.172, 21.83], [-2.962, 7.196, 21.846], [-0.638, 3.181, 21.829], [6.349, 1.875, 21.817], [4.03, 5.896, 21.829], [1.706, 1.858, 21.828], [-0.637, 5.91, 21.847], [6.348, 4.472, 21.846], [8.672, 0.456, 21.804], [1.685, 4.492, 21.822], [4.014, 0.445, 21.859], [5.189, 5.196, 23.992], [7.503, 1.155, 23.934], [0.523, 5.172, 23.994], [2.846, 1.165, 24.022], [5.189, 2.474, 23.997], [2.834, 6.488, 23.947], [0.517, 2.452, 23.968], [-1.803, 6.496, 24.043], [0.511, 7.904, 24.03], [2.88, 3.895, 23.969], [-4.162, 7.934, 23.929], [-1.779, 3.898, 24.004]]}}], "notes_on_the_results": {"known_limit": "This design's search didn't favour stoichiometric faces.", "notes": ["in cells 1, 2 and 3 the two interfaces together hold much more N than the semiconductor's formula gives, as the search could add and remove atoms; a real contact with less N to draw on could have another barrier", "the chemical potentials given are in the middle of the range that the two crystals allow; the search could add or remove atoms at those, as if from a reservoir, and the interface energy includes what that gained; had the two crystals been their only source, with pure elements left over, the same cells would give about 3.8 J/m², or less if those elements reacted in turn"]}, "run_times": ["structure search with the learned potential PET-MAD, 3 runs (174 to 265 atoms): 975 to 1,347 s each on 16 vCPUs (AMD EPYC).", "r²SCAN relaxation in our DFT code, 3 runs (174 to 265 atoms): 145 to 520 s each on 16 vCPUs (AMD EPYC, Intel Xeon).", "r²SCAN single point in our DFT code (192 atoms): 474 s on 16 vCPUs (AMD EPYC).", "r²SCAN single point in our DFT code, 2 runs (174 to 265 atoms): 116 to 246 s each on 16 vCPUs (AMD EPYC)."]}